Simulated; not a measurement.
{"formula": "Ca3Co2O6", "space_group": "C2/c", "property": "Bader charges", "method": {"name": "r²SCAN+U (U = 2.3 eV on Co), with Bader's analysis of the density", "program": "our DFT code", "known_error": "In our tests on over 100 crystals, our DFT code's and VASP's mean charges of an element differed by 0.01 e in the median, and by about 0.3 e at most, in perchlorates, where our DFT code's match a calculation with all the electrons."}, "notes": ["Sites are numbered by element in the order of the structure's list, and are given only where an element's atoms differ by 0.05 e or more.", "A Bader charge is not an oxidation state: in a salt it's usually smaller, and in an alloy it also counts how the atoms share the space.", "Our own script averages the atoms' charges, and gives any maximum of the density on a bond between two like atoms of a non-metal or metalloid to those atoms.", "The remaining notes are on the crystal's structure and ground state.", "In our tests on oxides, the gap in r²SCAN with a U missed measured ones by 0.5 eV on average, and was about as often too wide as too narrow.", "r²SCAN+U can choose the wrong magnetic order, or give one to a crystal that really has none."], "caution": "The crystal's structure or ground state is in some doubt; see the notes after the results.", "structure": {"cell": {"a": 8.713, "b": 9.07, "c": 6.241, "beta": 92.76}, "sites": [["Ca", "4e", 0, 0.1082, 0.25], ["Ca", "8f", 0.1895, 0.4313, 0.3769], ["Co", "4c", 0.25, 0.25, 0], ["Co", "4e", 0, 0.7261, 0.25], ["O", "8f", 0.0551, 0.3417, 0.0371], ["O", "8f", 0.1355, 0.0781, 0.9175], ["O", "8f", 0.2133, 0.3121, 0.7105]], "relaxed_in": "r²SCAN+U (U = 2.3 eV on Co)", "starting_structure": "a calculated one from the Alexandria database"}, "values": {"mean_charges_e": {"Ca": 1.58, "Co": 1.43, "O": -1.27}, "charges_of_unlike_sites_e": {"O1": -1.24, "O2": -1.33, "O3": -1.23}, "mean_basin_volumes_Å3": {"Ca": 11.2, "Co": 8.1, "O": 12.2}}, "ground_state": {"method": "r²SCAN+U", "program": "our DFT code", "energy_above_hull_meV_per_atom": 40, "magnetic_order": "antiferromagnetic"}, "notes_on_the_results": {"notes": ["The remaining notes are on the crystal's structure and ground state.", "Started from a learned potential's guess instead, DFT relaxes the crystal into another form, with space group C2/c and 11.16 Å³ per atom, which is 10 meV per atom lower.", "Another structure of this formula, one from the Materials Project in space group Cc, lies 9 meV per atom below the crystal."]}, "run_times": {"this_property": ["Our DFT code, r²SCAN+U single point with Bader charges (22 atoms, 150 k-points, spin-polarised): 84 s on 16 vCPUs (AMD EPYC)."]}}